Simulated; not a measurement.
{"formula": "Fe4Rh15Ir", "space_group": "P4/mmm", "property": "Bader charges", "method": {"name": "r²SCAN, with Bader's analysis of the density", "program": "our DFT code", "known_error": "In our tests on over 100 crystals, our DFT code's and VASP's mean charges of an element differed by 0.01 e in the median, and by about 0.3 e at most, in perchlorates, where our DFT code's match a calculation with all the electrons."}, "notes": ["Sites are numbered by element in the order of the structure's list, and are given only where an element's atoms differ by 0.05 e or more.", "A Bader charge is not an oxidation state: in a salt it's usually smaller, and in an alloy it also counts how the atoms share the space.", "Our own script averages the atoms' charges, and gives any maximum of the density on a bond between two like atoms of a non-metal or metalloid to those atoms.", "Electrons between the atoms, as in an electride, count as an atom's unless the density has a maximum there.", "The values leave out spin–orbit coupling.", "The remaining notes are on the crystal's structure and ground state.", "r²SCAN puts the magnetic metals Cr, Fe and Co too low in energy beside many of their compounds, so one that has been made can seem unstable, most of all where that element is among its competing phases.", "r²SCAN can give a metal moments that are too large, or that the real one lacks, and can choose the wrong order."], "structure": {"cell": {"a": 3.786, "c": 18.908}, "sites": [["Fe", "2g", 0, 0, 0.2035], ["Fe", "2g", 0, 0, 0.4005], ["Rh", "1c", 0.5, 0.5, 0], ["Rh", "2e", 0, 0.5, 0.5], ["Rh", "2h", 0.5, 0.5, 0.201], ["Rh", "2h", 0.5, 0.5, 0.4002], ["Rh", "4i", 0, 0.5, 0.1005], ["Rh", "4i", 0, 0.5, 0.3006], ["Ir", "1a", 0, 0, 0]], "relaxed_in": "r²SCAN", "starting_structure": "a calculated one from the Alexandria database"}, "values": {"mean_charges_e": {"Fe": 0.78, "Rh": -0.2, "Ir": -0.13}, "charges_of_unlike_sites_e": {"Rh1": 0.04, "Rh2": -0.26, "Rh3": -0.25, "Rh4": -0.26, "Rh5": -0.1, "Rh6": -0.27}, "mean_basin_volumes_Å3": {"Fe": 9.9, "Rh": 14.4, "Ir": 15.1}}, "ground_state": {"method": "r²SCAN", "program": "our DFT code", "energy_above_hull_meV_per_atom": 21, "magnetic_order": "antiferromagnetic"}, "run_times": {"this_property": ["Our DFT code, r²SCAN single point with Bader charges (40 atoms, 392 k-points, spin-polarised): 18 min on 16 vCPUs (Intel Xeon)."]}}